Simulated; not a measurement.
{"formula": "Pd2Ag13", "space_group": "P-1", "property": "electric field gradients and quadrupole couplings", "method": {"name": "r²SCAN", "program": "dft", "known_error": "In our tests on 74 crystals, 83 quadrupole couplings of various elements lay typically 10% from the measured ones, and within 25% four times in five, though small ones can be far off."}, "caution": "Some of these results are doubtful; see the notes after them.", "structure": {"cell": {"a": 4.984, "b": 7.043, "c": 7.647, "alpha": 71.9, "beta": 84.01, "gamma": 90.22}, "sites": [["Pd", "2i", 0.0671, 0.1328, 0.6006], ["Ag", "1a", 0, 0, 0], ["Ag", "2i", 0.133, 0.2621, 0.2055], ["Ag", "2i", 0.1993, 0.3978, 0.7999], ["Ag", "2i", 0.2642, 0.5316, 0.4011], ["Ag", "2i", 0.3326, 0.6654, 0.9989], ["Ag", "2i", 0.3965, 0.8022, 0.597], ["Ag", "2i", 0.4663, 0.9318, 0.2018]], "relaxed_in": "r²SCAN", "starting_structure": "a calculated one from the Alexandria database"}, "values": {"sites": null}, "ground_state": {"method": "r²SCAN", "program": "dft", "energy_above_hull_meV_per_atom": 3, "magnetic_order": "none"}, "notes_on_the_results": {"notes": ["The gradients are for atoms at rest. Vzz is the tensor's principal value of largest size, in 10²¹ V/m², and η its asymmetry. C_Q is the size of eQVzz/h, for ¹⁰⁵Pd, which has spin 5/2 and Q = +660 mb (Stone, IAEA, INDC(NDS)-0833, 2021). A site's number counts its element's sites in the structure's order. None is given as a value, since a gradient at Pd didn't settle.", "The gradient at Pd didn't settle, since its Vzz of about −0.71 changes by 0.40 on a coarser mesh of k-points.", "Vzz at other sites: Ag1 −2.96, Ag2 −1.81, Ag3 −1.83, Ag4 −1.92, Ag5 −0.64, Ag6 −2.24, Ag7 −2.07. Vzz at Ag5 is unsure, since it changes much with the k-points.", "At another element's site that isn't called unsure, a coarser mesh of k-points may change the gradient by up to a quarter, or by 0.04 × 10²¹ V/m² where it is small."]}, "run_times": {"this_property": ["r²SCAN single point with electric field gradients, 2 runs (15 atoms): 17 s (360 k-points) and 40 s (819 k-points) on 16 vCPUs (AMD EPYC)."]}}